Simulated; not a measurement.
{"formula": "La3RhIr2Sn3", "space_group": "P-62m", "property": "plasma frequency and Fermi velocity", "method": {"name": "r²SCAN", "program": "The DFT code and BoltzTraP2 26.3.1", "known_error": "In our tests on 28 metals, its plasma frequencies missed the measured ones by 13% in the median and were mostly too high, most of all in the magnets Fe and FeSn, at 1.7 and 2.6 times the measured."}, "notes": ["BoltzTraP2 interpolated the bands from 228 irreducible k-points. The sums over the Fermi surface are at 300 K, without spin–orbit coupling. The plasma frequency is Drude's, unscreened. All electrons are taken to have one mean free path λ, which isn't calculated. Correlations that make electrons heavier are left out."], "values": {"plasma_frequency_eV": 2.7, "rms_fermi_velocity_1e5_m_per_s": 2.8, "resistivity_times_mean_free_path_1e-16_ohm_m2": 22.2, "lowest_plasma_frequency_eV": 2.52, "highest_plasma_frequency_eV": 3.04, "resistivity_times_mean_free_path_along_best_axis_1e-16_ohm_m2": 16.6, "resistivity_times_mean_free_path_along_worst_axis_1e-16_ohm_m2": 26.6}, "structure": {"cell": {"a": 7.514, "c": 4.242}, "sites": [["La", "3f", 0.4181, 0, 0], ["Rh", "1a", 0, 0, 0], ["Ir", "2d", "1/3", "2/3", 0.5], ["Sn", "3g", 0.7551, 0, 0.5]], "relaxed_in": "r²SCAN", "starting_structure": "a calculated one from the Open Quantum Materials Database"}, "ground_state": {"method": "r²SCAN", "program": "dft", "energy_above_hull_meV_per_atom": 1, "magnetic_order": "none"}, "notes_on_the_results": {"notes": ["The plasma frequency is 2.52 eV in the ab plane and 3.04 along c, with a root mean square of 2.70. On their own k-mesh, these sums have 0.83 states per eV and atom at the Fermi level.", "The resistivity times λ is 26.6 × 10⁻¹⁶ Ω m² in the ab plane and 16.6 along c, with a harmonic mean of 22.2."]}, "run_times": {"this_property": ["r²SCAN single point with band energies (9 atoms, 243 k-points, bands at 42 k-points): 31 s on 4 vCPUs (AMD EPYC).", "r²SCAN single point with band energies, 4 runs (9 atoms, 243 k-points): from 16 s (bands at 108 k-points) to 32 s (bands at 320 k-points) on 16 vCPUs (AMD EPYC), summing to 1.7 min.", "BoltzTraP2, band interpolation and Boltzmann transport, 3 runs (9 atoms, 6 bands): from 3 s (42 irreducible k-points) to 4 s (228 irreducible k-points) on 4 vCPUs (Intel Xeon), summing to 11 s.", "Together these used 30 vCPU-minutes."]}}